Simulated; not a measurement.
{"series": "Ions by the loss of O from TeO2X, in the gas", "what_changes": "the ligand X", "about": "These values are gathered from the members' own records, and the series may have further members that aren't given here. A pair of members is compared in the methods that have both. The methods disagree on it if two put it in opposite orders, each by more than any stated margin, and it's otherwise too close to tell if one is within that margin. Signs are counted likewise. A percentage is null where the mean size is within the margin. Agreement between methods doesn't show that they're right.", "quantities": [{"quantity": "the threshold at 0 K of dissociative attachment, with the electron on what is lost, in eV", "methods_and_checks": ["A threshold is the least energy that an electron has to bring for the parts at rest, with no barrier or resonance calculated, and a negative one means that the step gives out energy. Single points in PySCF, in a triple-zeta basis with diffuse functions (quadruple zeta for CCSD(T)), on ωB97X-D3(BJ) structures, with a shared spin–orbit shift and, unless the value is vertical, zero-point energy. A member may never have been made. Each ion has the lowest form that any start reached. Other isomers weren't searched for, and may lie lower. Thresholds of attachment aren't checked against measurements."], "members": [{"member": "e⁻ + TeO2F → TeOF + O⁻ (X = F)", "ωB97M-V": 0.99, "PBE0-D3(BJ)": 1.1, "r²SCAN-D4": 1.18, "B2GP-PLYP-D3(BJ)": 1.01, "CCSD(T)": 1.12}, {"member": "e⁻ + TeO2Cl → TeOCl + O⁻ (X = Cl)", "ωB97M-V": 0.82, "PBE0-D3(BJ)": 0.94, "r²SCAN-D4": 1.05, "B2GP-PLYP-D3(BJ)": 0.85, "CCSD(T)": 0.96}, {"member": "e⁻ + TeO2Br → TeOBr + O⁻ (X = Br)", "ωB97M-V": 0.81, "PBE0-D3(BJ)": 1.0, "r²SCAN-D4": 1.17, "B2GP-PLYP-D3(BJ)": 0.98, "CCSD(T)": 1.09}, {"member": "e⁻ + TeO2(OH) → TeO(OH) + O⁻ (X = OH, hydroxo)", "ωB97M-V": 1.03, "PBE0-D3(BJ)": 1.13, "r²SCAN-D4": 1.2, "B2GP-PLYP-D3(BJ)": 1.02, "CCSD(T)": 1.15}], "agreement": {"margin": 0.05, "all methods": {"on_each_member's_sign": {"agree": 4, "disagree": 0}, "on_each_pair's_order": {"agree": 2, "disagree": 0, "too_close_to_tell": 4}}, "PBE0-D3(BJ) against ωB97M-V": {"on_each_member's_sign": {"agree": 4, "disagree": 0}, "on_each_pair's_order": {"agree": 4, "disagree": 0, "too_close_to_tell": 2}, "mean_difference": 0.13, "mean_absolute_difference_as_percent_of_the_mean_size": 14.2, "mean_absolute_difference_in_changes_between_members_as_percent_of_their_mean_size": 33.7}, "r²SCAN-D4 against ωB97M-V": {"on_each_member's_sign": {"agree": 4, "disagree": 0}, "on_each_pair's_order": {"agree": 2, "disagree": 0, "too_close_to_tell": 4}, "mean_difference": 0.237, "mean_absolute_difference_as_percent_of_the_mean_size": 26.0, "mean_absolute_difference_in_changes_between_members_as_percent_of_their_mean_size": 73.5}, "B2GP-PLYP-D3(BJ) against ωB97M-V": {"on_each_member's_sign": {"agree": 4, "disagree": 0}, "on_each_pair's_order": {"agree": 2, "disagree": 0, "too_close_to_tell": 4}, "mean_difference": 0.0525, "mean_absolute_difference_as_percent_of_the_mean_size": 6.3, "mean_absolute_difference_in_changes_between_members_as_percent_of_their_mean_size": 66.3}, "CCSD(T) against ωB97M-V": {"on_each_member's_sign": {"agree": 4, "disagree": 0}, "on_each_pair's_order": {"agree": 3, "disagree": 0, "too_close_to_tell": 3}, "mean_difference": 0.168, "mean_absolute_difference_as_percent_of_the_mean_size": 18.4, "mean_absolute_difference_in_changes_between_members_as_percent_of_their_mean_size": 59.0}}}, {"quantity": "the threshold at 0 K of dissociative ionisation, in eV", "methods_and_checks": ["A threshold is the least energy that an electron has to bring for the parts at rest, with no barrier or resonance calculated, and a negative one means that the step gives out energy. Single points in PySCF, in a triple-zeta basis with diffuse functions (quadruple zeta for CCSD(T)), on ωB97X-D3(BJ) structures, with a shared spin–orbit shift and, unless the value is vertical, zero-point energy. A member may never have been made. Each ion has the lowest form that any start reached. Other isomers weren't searched for, and may lie lower. The check that follows covers only the members that are marked as within it. On 16 measured thresholds of dissociative ionisation (of halomethanes, three hydrides and three carbonyls), ωB97M-V is off by a mean of 0.25 eV (2.1%), which passes the limit of 3% that was set beforehand, as do its trends."], "members": [{"member": "e⁻ + TeO2F → TeOF⁺ + O + 2 e⁻ (X = F)", "ωB97M-V": 11.92, "PBE0-D3(BJ)": 11.99, "r²SCAN-D4": 12.13, "B2GP-PLYP-D3(BJ)": 11.65, "CCSD(T)": 11.76}, {"member": "e⁻ + TeO2Cl → TeOCl⁺ + O + 2 e⁻ (X = Cl)", "ωB97M-V": 11.5, "PBE0-D3(BJ)": 11.55, "r²SCAN-D4": 11.72, "B2GP-PLYP-D3(BJ)": 11.21, "CCSD(T)": 11.36}, {"member": "e⁻ + TeO2Br → TeOBr⁺ + O + 2 e⁻ (X = Br)", "ωB97M-V": 11.36, "PBE0-D3(BJ)": 11.44, "r²SCAN-D4": 11.67, "B2GP-PLYP-D3(BJ)": 11.15, "CCSD(T)": 11.33}, {"member": "e⁻ + TeO2(OH) → TeO(OH)⁺ + O + 2 e⁻ (X = OH, hydroxo)", "ωB97M-V": 11.28, "PBE0-D3(BJ)": 11.32, "r²SCAN-D4": 11.45, "B2GP-PLYP-D3(BJ)": 11.0, "CCSD(T)": 11.14}], "agreement": {"margin": 0.05, "all methods": {"on_each_member's_sign": {"agree": 4, "disagree": 0}, "on_each_pair's_order": {"agree": 5, "disagree": 0, "too_close_to_tell": 1}}, "PBE0-D3(BJ) against ωB97M-V": {"on_each_member's_sign": {"agree": 4, "disagree": 0}, "on_each_pair's_order": {"agree": 6, "disagree": 0}, "mean_difference": 0.06, "mean_absolute_difference_as_percent_of_the_mean_size": 0.5, "mean_absolute_difference_in_changes_between_members_as_percent_of_their_mean_size": 6.8}, "r²SCAN-D4 against ωB97M-V": {"on_each_member's_sign": {"agree": 4, "disagree": 0}, "on_each_pair's_order": {"agree": 5, "disagree": 0, "too_close_to_tell": 1}, "mean_difference": 0.228, "mean_absolute_difference_as_percent_of_the_mean_size": 2.0, "mean_absolute_difference_in_changes_between_members_as_percent_of_their_mean_size": 20.9}, "B2GP-PLYP-D3(BJ) against ωB97M-V": {"on_each_member's_sign": {"agree": 4, "disagree": 0}, "on_each_pair's_order": {"agree": 6, "disagree": 0}, "mean_difference": -0.262, "mean_absolute_difference_as_percent_of_the_mean_size": 2.3, "mean_absolute_difference_in_changes_between_members_as_percent_of_their_mean_size": 12.1}, "CCSD(T) against ωB97M-V": {"on_each_member's_sign": {"agree": 4, "disagree": 0}, "on_each_pair's_order": {"agree": 5, "disagree": 0, "too_close_to_tell": 1}, "mean_difference": -0.117, "mean_absolute_difference_as_percent_of_the_mean_size": 1.0, "mean_absolute_difference_in_changes_between_members_as_percent_of_their_mean_size": 18.9}}}, {"quantity": "the threshold at 0 K of dissociative attachment, with the electron on what remains, in eV", "methods_and_checks": ["A threshold is the least energy that an electron has to bring for the parts at rest, with no barrier or resonance calculated, and a negative one means that the step gives out energy. Single points in PySCF, in a triple-zeta basis with diffuse functions (quadruple zeta for CCSD(T)), on ωB97X-D3(BJ) structures, with a shared spin–orbit shift and, unless the value is vertical, zero-point energy. A member may never have been made. Each ion has the lowest form that any start reached. Other isomers weren't searched for, and may lie lower. Thresholds of attachment aren't checked against measurements."], "members": [{"member": "e⁻ + TeO2F → TeOF⁻ + O (X = F)", "ωB97M-V": 0.47, "PBE0-D3(BJ)": 0.58, "r²SCAN-D4": 0.87, "B2GP-PLYP-D3(BJ)": 0.44, "CCSD(T)": 0.53}, {"member": "e⁻ + TeO2Cl → TeOCl⁻ + O (X = Cl)", "note": "The methods disagree on the spin of TeOCl⁻: the triplet is lower in r²SCAN-D4, by up to 0.05 eV. The relaxed TeOCl⁻ is taken as the singlet in every method.", "ωB97M-V": 0.06, "PBE0-D3(BJ)": 0.19, "r²SCAN-D4": 0.48, "B2GP-PLYP-D3(BJ)": 0.0, "CCSD(T)": 0.11}, {"member": "e⁻ + TeO2Br → TeOBr⁻ + O (X = Br)", "note": "The methods disagree on the spin of TeOBr⁻: the triplet is lower in r²SCAN-D4, by up to 0.09 eV. The relaxed TeOBr⁻ is taken as the singlet in every method.", "ωB97M-V": 0.0, "PBE0-D3(BJ)": 0.19, "r²SCAN-D4": 0.56, "B2GP-PLYP-D3(BJ)": 0.06, "CCSD(T)": 0.17}, {"member": "e⁻ + TeO2(OH) → TeO(OH)⁻ + O (X = OH, hydroxo)", "ωB97M-V": 0.82, "PBE0-D3(BJ)": 0.92, "r²SCAN-D4": 1.18, "B2GP-PLYP-D3(BJ)": 0.76, "CCSD(T)": 0.84}], "agreement": {"margin": 0.05, "all methods": {"on_each_member's_sign": {"agree": 2, "disagree": 0, "too_close_to_tell": 2}, "on_each_pair's_order": {"agree": 5, "disagree": 1}}, "PBE0-D3(BJ) against ωB97M-V": {"on_each_member's_sign": {"agree": 3, "disagree": 0, "too_close_to_tell": 1}, "on_each_pair's_order": {"agree": 5, "disagree": 0, "too_close_to_tell": 1}, "mean_difference": 0.133, "mean_absolute_difference_as_percent_of_the_mean_size": 39.3, "mean_absolute_difference_in_changes_between_members_as_percent_of_their_mean_size": 10.1}, "r²SCAN-D4 against ωB97M-V": {"on_each_member's_sign": {"agree": 3, "disagree": 0, "too_close_to_tell": 1}, "on_each_pair's_order": {"agree": 5, "disagree": 1}, "mean_difference": 0.435, "mean_absolute_difference_as_percent_of_the_mean_size": 128.9, "mean_absolute_difference_in_changes_between_members_as_percent_of_their_mean_size": 21.6}, "B2GP-PLYP-D3(BJ) against ωB97M-V": {"on_each_member's_sign": {"agree": 2, "disagree": 0, "too_close_to_tell": 2}, "on_each_pair's_order": {"agree": 5, "disagree": 1}, "mean_difference": -0.0225, "mean_absolute_difference_as_percent_of_the_mean_size": 15.6, "mean_absolute_difference_in_changes_between_members_as_percent_of_their_mean_size": 13.6}, "CCSD(T) against ωB97M-V": {"on_each_member's_sign": {"agree": 3, "disagree": 0, "too_close_to_tell": 1}, "on_each_pair's_order": {"agree": 5, "disagree": 1}, "mean_difference": 0.075, "mean_absolute_difference_as_percent_of_the_mean_size": 22.2, "mean_absolute_difference_in_changes_between_members_as_percent_of_their_mean_size": 16.0}}}]}